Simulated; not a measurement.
{"formula": "V4GaSiC2", "space_group": "P-6m2", "property": "electric field gradients and quadrupole couplings", "method": {"name": "r²SCAN", "program": "dft", "known_error": "In our tests on 74 crystals, 83 quadrupole couplings of various elements lay typically 10% from the measured ones, and within 25% four times in five, though small ones can be far off."}, "notes": ["The gradients are for atoms at rest. Vzz is the tensor's principal value of largest size. A coupling is the size of eQVzz/h, for the isotope's tabulated quadrupole moment Q (Stone, IAEA, INDC(NDS)-0833, 2021). A site's number counts its element's sites in the structure's order."], "caution": "Some of these results are doubtful; see the notes after them.", "structure": {"cell": {"a": 2.93, "c": 12.349}, "sites": [["V", "2g", 0, 0, 0.3472], ["V", "2h", "1/3", "2/3", 0.1685], ["Ga", "1a", 0, 0, 0], ["Si", "1d", "1/3", "2/3", 0.5], ["C", "2i", "2/3", "1/3", 0.2561]], "relaxed_in": "r²SCAN", "starting_structure": "a calculated one, made by putting other elements into a structure from the Materials Project or the Crystallography Open Database and relaxing it with the learned potential PET-OMat"}, "values": {"sites": {"V1": {"Vzz_1e21_V_per_m2": 0.4, "asymmetry": 0.0, "isotope": "51V", "quadrupole_coupling_size_MHz": 0.499, "highest_NQR_line_MHz": 0.107}, "V2": {"Vzz_1e21_V_per_m2": 1.0, "asymmetry": 0.0, "isotope": "51V", "quadrupole_coupling_size_MHz": 1.25, "highest_NQR_line_MHz": 0.269}, "Ga": {"Vzz_1e21_V_per_m2": -12.4, "asymmetry": 0.0, "Vzz_axis": "along c", "isotope": "69Ga", "quadrupole_coupling_size_MHz": 51.5, "highest_NQR_line_MHz": 25.7}, "Si": {"Vzz_1e21_V_per_m2": -6.98, "asymmetry": 0.0}, "C": {"Vzz_1e21_V_per_m2": 0.04, "asymmetry": 0.0}}}, "ground_state": {"method": "r²SCAN", "program": "dft", "energy_above_hull_meV_per_atom": 22, "magnetic_order": "none"}, "notes_on_the_results": {"notes": ["By Löwdin's projections, Ga's p orbital along the axis of Vzz holds 1.01 electrons, and the two across it 0.68 each on average. These counts move charge from anions to cations, so they compare only between sites with like neighbours, and to about 0.03 electron. In our tests such counts followed large changes of a gradient, but not always those of about 10%.", "At V1, V2, Si and C, a coarser mesh of k-points may change the gradient by up to a quarter, or by 0.04 × 10²¹ V/m² where it is small."]}, "run_times": {"this_property": ["r²SCAN single point with electric field gradients (8 atoms, 5,488 k-points): 11 s on 16 vCPUs (AMD EPYC).", "r²SCAN single point with electric field gradients (8 atoms, 2,904 k-points): 35 s on 4 vCPUs (AMD EPYC).", "r²SCAN single point (8 atoms, 1,156 k-points): 22 s on 4 vCPUs (AMD EPYC).", "Together these used 6.7 vCPU-minutes."]}}